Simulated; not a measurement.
{"material": "ZnO with Li on 16.7% of the cation sites and Ga on 16.7% of the cation sites, stress-free", "series": ["ZnO with 8 Li on cation sites and 8 X on cation sites, in a cell of 48 formula units, stress-free: the element X changes", "ZnO with n Li on cation sites and n Ga on cation sites, in a cell of 48 formula units, stress-free: the number n changes"], "method": "Plane-wave PAW DFT in our DFT code, with static nuclei, in a neutral periodic cell of 48 formula units, Zn32Li8Ga8O48. Structures were searched with the learned potential PET-MAD, which also proposed the steps, and relaxed on r²SCAN+rVV10's forces at the k-point (¼, ¼, ¼). Values in r²SCAN, PBEsol and LDA are each relaxed again in that functional, on its own lattice, and HSE06's are single points on the r²SCAN+rVV10 structures. Energies, gaps and charges are taken on four k-points that include Γ, after a search for lower electronic states, which also tries spin in the main method, and in the others if the gap is narrow. A gap is between the last filled and the first empty level there, a defect's included. The smooth cutoff is centred at 570 eV, or 510 eV in HSE06. The cell's size and c/a are free, and it keeps its hexagonal shape. The cations are in one fixed quasi-random arrangement. Coordinations are Hoppe's effective ones, with their weighted bond lengths. The dopants' and vacancies' sites aren't searched again in the reversed state, so it can differ in energy. Uniform reversal is a climbing elastic band on which the columns of atoms along c are held in step. The atoms are otherwise free. A barrier is its top over the starting state. That top wasn't tested for a second unstable direction, so a lower way may lie beside it. The polarisation is half the charge that a reversal moves along c, by Berry phases. Those phases, and the images' and the reversed state's energies, are at (¼, ¼, ¼). The steepest slope is the field along c at which the band's own path would run downhill throughout. Nothing is relaxed in a field, so it only estimates the intrinsic coercive field. Real films switch by nuclei and moving walls, at lower fields. The free path holds no atoms, and its barrier depends on the cell's size. It was searched with PET-MAD, on which its way between the saddles rests. The other methods have only the saddle that is highest in the main one.", "known_errors": ["The checks against measurements give mean differences, for r²SCAN+rVV10 unless another method is named. Our marks were set beforehand. A value's is in brackets, and changes between compositions or stresses have to be within 50% of their size, with 80% going the right way.", "The polarisation, against the remanent one of AlScN, AlBN, AlYN, AlGdN, GaScN and ZnMgO films: 7% off on 15 values (mark 10%); the changes are 37% off; 6 of 6 go the right way. This met our marks.", "The steepest slope of a uniform reversal's energy against its polarisation, in stress-free cells, against alloy films' coercive fields: 4.0 times as large on 9 values (mark 50%). This missed our marks. In clamped AlScN it's 6 times. Films switch by nuclei and moving walls.", "That slope's relative changes, against those of coercive fields: the changes are 39% off; 12 of 14 go the right way. This met our marks.", "Barriers have no measured values. Other dopants weren't checked, nor the effects of vacancies.", "VASP's r²SCAN+rVV10 differs by 1% on 6 barriers (of 228 meV per formula unit on average).", "In undoped crystals, on 24 barriers (of 409 meV per formula unit on average), the differences from the RPA are 3% for r²SCAN+rVV10, 4% for r²SCAN, 8% for PBEsol, 4% for LDA and 2% for HSE06.", "The free path is searched twice, the second time harder, and the lower sound one is kept. ", "Our DFT code warns that the Berry phases' mesh is coarse, but 2×2×4 k-points changed 7 polarisations by 0.2% at most.", "Another quasi-random arrangement of the dopants changed 12 uniform barriers by 4% on average, and 19 meV per formula unit at most."], "starting_state": {"r²SCAN+rVV10": {"a_A": 3.203, "c_A": 5.126, "c_over_a": 1.601, "mean_u": 0.3808, "least_and_most_buckling_of_a_column_A": [0.53, 0.68], "volume_per_cation_site_A3": 22.77, "by_element": {"Zn": {"coordination": 3.8, "bond_A": 1.958, "bader_charge_e": 1.28}, "Li": {"coordination": 3.8, "bond_A": 1.942, "bader_charge_e": 0.89}, "Ga": {"coordination": 3.9, "bond_A": 1.858, "bader_charge_e": 1.91}, "O": {"coordination": 3.8, "bond_A": 1.937, "bader_charge_e": -1.32}}}, "gap_eV": {"r²SCAN+rVV10": 1.04, "HSE06": 2.24}}, "uniform_reversal": {"by the layered hexagonal structure": {"motion": "Each buckled layer flattens, and buckles the other way.", "barrier_meV_per_formula_unit": {"r²SCAN+rVV10": 72.8, "r²SCAN": 82.3, "PBEsol": 82.2, "LDA": 79.8, "HSE06": 92.2}, "polarisation_uC_per_cm2": {"r²SCAN+rVV10": 86.3, "r²SCAN": 85.7, "PBEsol": 86.3, "LDA": 88.9}, "steepest_slope_as_a_field_there_and_back_MV_per_cm": {"r²SCAN+rVV10": [13.1, 13.7], "r²SCAN": [14.8, 15.2], "PBEsol": [14.5, 14.9], "LDA": [14.0, 14.4]}, "reversed_state's_energy_meV_per_formula_unit": {"r²SCAN+rVV10": 3.4, "r²SCAN": 2.9, "PBEsol": 2.7, "LDA": 3.2}, "r²SCAN+rVV10": {"anions'_mean_travel_against_the_cations_A": 1.22, "effective_charge_of_an_anion_over_that_travel_e": -2.01, "images": {"charge_switched_uC_per_cm2": [0.0, 6.1, 14.8, 27.2, 44.3, 67.1, 98.6, 115.4, 132.2, 147.2, 158.4, 166.4, 172.5], "energy_meV_per_formula_unit": [0.0, 5.7, 21.4, 42.1, 60.5, 70.4, 73.0, 71.1, 62.4, 44.7, 24.7, 9.4, 3.4], "largest_force_left_eV_per_A": 0.03}}, "top": {"r²SCAN+rVV10": {"a_A": 3.395, "c_A": 4.379, "c_over_a": 1.29, "mean_u": 0.5156, "least_and_most_buckling_of_a_column_A": [-0.08, -0.06], "volume_per_cation_site_A3": 21.85, "by_element": {"Zn": {"coordination": 4.3, "bond_A": 2.011, "bader_charge_e": 1.31}, "Li": {"coordination": 4.1, "bond_A": 2.018, "bader_charge_e": 0.9}, "Ga": {"coordination": 4.4, "bond_A": 1.911, "bader_charge_e": 1.94}, "O": {"coordination": 4.2, "bond_A": 1.991, "bader_charge_e": -1.34}}}, "gap_eV": {"r²SCAN+rVV10": 1.01, "HSE06": 2.2}}}}, "lowest_free_path_found": {"search": "PET-MAD relaxed 10 paths, towards 1 reversed state. The one that was kept, by its r²SCAN+rVV10 top, began as the route by the layered hexagonal structure, taken by single columns. It has 14 high summits in PET-MAD, of which r²SCAN+rVV10 refined 2.", "barrier_meV_per_formula_unit": {"r²SCAN+rVV10": 53.6, "r²SCAN": 48.8, "PBEsol": 47.5, "LDA": 54.3, "HSE06": 42.8}, "r²SCAN+rVV10": {"barrier_eV_per_cell": 2.57, "barrier_over_the_lowest_uniform_one": 0.74, "columns_at_the_top": {"under a fifth of the way": 8, "on their way": 2, "over four fifths of the way": 14}}, "top": {"r²SCAN+rVV10": {"a_A": 3.227, "c_A": 5.153, "c_over_a": 1.597, "mean_u": 0.5265, "least_and_most_buckling_of_a_column_A": [-0.7, 0.66], "volume_per_cation_site_A3": 23.24, "by_element": {"Zn": {"coordination": 3.8, "bond_A": 1.955, "bader_charge_e": 1.28}, "Li": {"coordination": 3.7, "bond_A": 1.939, "bader_charge_e": 0.89}, "Ga": {"coordination": 4.0, "bond_A": 1.857, "bader_charge_e": 1.92}, "O": {"coordination": 3.8, "bond_A": 1.933, "bader_charge_e": -1.32}}}, "gap_eV": {"r²SCAN+rVV10": 1.14, "HSE06": 2.36}}}, "changes": {"from": "ZnO, stress-free", "the barrier to uniform reversal by the layered hexagonal structure, in meV per formula unit": {"r²SCAN+rVV10": -34.8, "r²SCAN": -36.5, "PBEsol": -39.5, "LDA": -44.6, "HSE06": -39.0, "methods_agree_on_the_sign": "yes"}, "the barrier on the lowest free path found, in meV per formula unit": {"r²SCAN+rVV10": -13.3, "r²SCAN": -13.1, "PBEsol": -12.3, "LDA": -12.9, "HSE06": -12.9, "methods_agree_on_the_sign": "yes"}, "the polarisation that reverses by the layered hexagonal structure, in μC/cm²": {"r²SCAN+rVV10": 0.9, "r²SCAN": 0.8, "PBEsol": 0.7, "LDA": 0.6, "methods_agree_on_the_sign": "yes"}}, "r²SCAN+rVV10_structure_at_the_top_by_the_layered_hexagonal_structure": {"cell_A": [[10.184, 0.0, 0.0], [0.0, 11.759, 0.0], [0.0, 0.0, 8.758]], "fractional_positions": {"Zn": "0.9967 0.9938 0.9660; 0.1731 0.2468 0.9702; 0.0069 0.1640 0.2161; 0.9979 0.9953 0.4664; 0.1721 0.2485 0.4626; 0.0064 0.1645 0.7163; 0.1693 0.4113 0.7198; 0.9967 0.6732 0.2143; 0.1723 0.9201 0.2168; 0.0085 0.5001 0.4589; 0.9911 0.6644 0.7194; 0.1752 0.9314 0.7171; 0.3338 0.1647 0.2252; 0.4950 0.4169 0.2204; 0.4943 0.2502 0.4823; 0.3349 0.4999 0.9457; 0.5043 0.7569 0.9528; 0.4965 0.9271 0.2087; 0.5005 0.7571 0.4799; 0.4942 0.9253 0.7227; 0.8336 0.2433 0.9625; 0.6617 0.1661 0.2146; 0.6630 0.9996 0.4705; 0.8352 0.2430 0.4682; 0.6622 0.1653 0.7175; 0.8349 0.4131 0.7082; 0.6633 0.4971 0.9505; 0.8266 0.9175 0.1992; 0.6630 0.4973 0.4804; 0.8299 0.7545 0.4724; 0.6645 0.6668 0.7164; 0.8274 0.9171 0.7330", "Li": "0.1742 0.4136 0.2142; 0.3426 0.0061 0.9614; 0.3385 0.0049 0.4730; 0.3326 0.1640 0.7081; 0.4993 0.4165 0.7125; 0.3404 0.6659 0.7185; 0.6628 0.9978 0.9633; 0.8245 0.7533 0.9600", "Ga": "0.0058 0.4986 0.9746; 0.1694 0.7482 0.9451; 0.1678 0.7498 0.4877; 0.4959 0.2519 0.9512; 0.3332 0.6648 0.2178; 0.3326 0.5014 0.4842; 0.8336 0.4163 0.2202; 0.6655 0.6636 0.2157", "O": "0.9994 0.9953 0.2255; 0.1649 0.2546 0.2201; 0.0022 0.1653 0.4711; 0.1725 0.4232 0.4746; 0.0003 0.9981 0.7222; 0.1659 0.2507 0.7288; 0.0004 0.1633 0.9766; 0.1655 0.4244 0.9737; 0.9913 0.5012 0.2081; 0.1732 0.7431 0.2315; 0.0095 0.6670 0.4724; 0.1634 0.9030 0.4750; 0.9971 0.4983 0.7424; 0.1661 0.7434 0.7198; 0.0155 0.6610 0.9752; 0.1613 0.8996 0.9744; 0.3299 0.0005 0.2234; 0.5023 0.2555 0.2169; 0.3346 0.1702 0.4672; 0.4919 0.4237 0.4685; 0.3342 0.0053 0.7278; 0.5030 0.2570 0.7327; 0.3431 0.1753 0.9827; 0.4967 0.4161 0.9776; 0.3337 0.5094 0.2406; 0.4970 0.7351 0.2299; 0.3241 0.6653 0.4634; 0.4980 0.9161 0.4681; 0.3317 0.5044 0.7071; 0.5007 0.7459 0.7199; 0.3248 0.6677 0.9867; 0.5017 0.9141 0.9795; 0.6682 0.0033 0.2312; 0.8340 0.2587 0.2219; 0.6651 0.1736 0.4731; 0.8400 0.4198 0.4565; 0.6650 0.0019 0.7167; 0.8360 0.2511 0.7239; 0.6589 0.1782 0.9747; 0.8406 0.4217 0.9889; 0.6745 0.4992 0.2267; 0.8254 0.7440 0.2284; 0.6646 0.6632 0.4523; 0.8323 0.9159 0.4776; 0.6728 0.5000 0.7188; 0.8294 0.7448 0.7178; 0.6608 0.6600 0.9950; 0.8319 0.9126 0.9694"}}, "run_times": ["one route's r²SCAN+rVV10 relaxations and elastic bands in our DFT code, with starts and steps from PET-MAD (96 atoms): 508 s on 8 vCPUs (AMD EPYC 9755).", "a search for paths with PET-MAD, and its r²SCAN+rVV10 saddles in our DFT code, 2 runs (96 atoms): 2,495 to 4,693 s each on 16 vCPUs (AMD EPYC 9755, Intel Xeon 6975P-C).", "r²SCAN+rVV10 single points in our DFT code, with a search for lower electronic states and Bader charges (96 atoms): 873 s on 8 vCPUs (AMD EPYC 9755).", "the phases, bands and saddle relaxed again in r²SCAN, in our DFT code, with steps from PET-MAD (96 atoms): 531 s on 8 vCPUs (AMD EPYC 9755).", "r²SCAN single points in our DFT code, with a search for lower electronic states (96 atoms): 153 s on 8 vCPUs (AMD EPYC 9755).", "the phases, bands and saddle relaxed again in PBEsol, in our DFT code, with steps from PET-MAD (96 atoms): 413 s on 8 vCPUs (AMD EPYC 9755).", "PBEsol single points in our DFT code, with a search for lower electronic states (96 atoms): 377 s on 8 vCPUs (AMD EPYC 9755).", "the phases, bands and saddle relaxed again in LDA, in our DFT code, with steps from PET-MAD (96 atoms): 392 s on 8 vCPUs (AMD EPYC 9755).", "LDA single points in our DFT code, with a search for lower electronic states (96 atoms): 434 s on 8 vCPUs (AMD EPYC 9755).", "HSE06 single points in our DFT code, with a search for lower electronic states (96 atoms): 62 s on one H100.", "r²SCAN+rVV10 single points in our DFT code, with a search for lower electronic states and Berry phases (96 atoms): 183 s on 8 vCPUs (AMD EPYC 9755).", "r²SCAN single points in our DFT code, with a search for lower electronic states and Berry phases (96 atoms): 177 s on 8 vCPUs (AMD EPYC 9755).", "PBEsol single points in our DFT code, with a search for lower electronic states and Berry phases (96 atoms): 175 s on 8 vCPUs (AMD EPYC 9755).", "LDA single points in our DFT code, with a search for lower electronic states and Berry phases (96 atoms): 134 s on 8 vCPUs (AMD EPYC 9755)."]}